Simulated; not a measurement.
{"formula": "Fe2CrTi3(PO4)6", "space_group": "P1", "property": "dielectric response", "method": {"name": "r²SCAN+U (U = 2.5 eV on Fe, 1 eV on Cr and 1.4 eV on Ti) finite displacements for the vibrations and the Born charges, by forces and Berry phases, and PBEsol+U (U = 2.8 eV on Cr, 3.5 eV on Fe and 4 eV on Ti) perturbation theory for the electronic permittivity, at 0 K, in its magnetic order", "program": "dft", "known_error": "In our tests on magnetic insulators, nearly all with a U, PBEsol's electronic permittivity on its own structures was typically 17% above the measured one (17 crystals, whose mean errors ran from 5 to 40%), and in CrN, where it stood in as it does here, both permittivities were about 35% above those of one measured film."}, "notes": ["The indices and the reflectance, at normal incidence, hold well below the gap and above the vibrations, and the polarisability is by Clausius and Mossotti's relation. A single permittivity is a mean over directions, and the single index and the reflectance follow from the mean electronic permittivity. The principal indices are listed lowest first, and the birefringence is their spread.", "Tensors have x along a and y in the plane of a and b, and a Born tensor is that of the atom at its site's listed position, with a row for each direction of the field. An element's sites are numbered in the structure's order.", "The listed frequencies are harmonic, at Γ and transverse, with each degenerate set given once. Stability away from Γ wasn't calculated.", "The static permittivity is for a cell that keeps its shape, so it leaves out any part from a piezoelectric strain.", "The remaining notes are on the crystal's structure and ground state.", "In our tests on oxides, the gap in r²SCAN with a U missed measured ones by 0.5 eV on average, and was about as often too wide as too narrow.", "r²SCAN+U can choose the wrong magnetic order, or give one to a crystal that really has none.", "With a U, an order of the d orbitals can distort a crystal far more than it really does."], "caution": "Some of these results are doubtful; see the notes after them.", "structure": {"cell": {"a": 8.428, "b": 8.503, "c": 8.503, "alpha": 60.65, "beta": 60.88, "gamma": 60.9}, "sites": [["Fe", "1a", 0, 0, 0], ["Fe", "1a", 0.4968, 0.4983, 0.4992], ["Cr", "1a", 0.639, 0.6397, 0.64], ["Ti", "1a", 0.1444, 0.1458, 0.1462], ["Ti", "1a", 0.3585, 0.3583, 0.3572], ["Ti", "1a", 0.8554, 0.8542, 0.8538], ["P", "1a", 0.0376, 0.4564, 0.7521], ["P", "1a", 0.2523, 0.9543, 0.5466], ["P", "1a", 0.4543, 0.7526, 0.0346], ["P", "1a", 0.5479, 0.2516, 0.9554], ["P", "1a", 0.7521, 0.0359, 0.4549], ["P", "1a", 0.9526, 0.5455, 0.2528], ["O", "1a", 0.0049, 0.3827, 0.1853], ["O", "1a", 0.0605, 0.2615, 0.9148], ["O", "1a", 0.0888, 0.9327, 0.7415], ["O", "1a", 0.1083, 0.5122, 0.316], ["O", "1a", 0.1838, 0.0055, 0.3839], ["O", "1a", 0.2344, 0.4503, 0.593], ["O", "1a", 0.2564, 0.9138, 0.0589], ["O", "1a", 0.3135, 0.1108, 0.5128], ["O", "1a", 0.3854, 0.1817, 0.0067], ["O", "1a", 0.4106, 0.7594, 0.5555], ["O", "1a", 0.4498, 0.5923, 0.2282], ["O", "1a", 0.4885, 0.6949, 0.8766], ["O", "1a", 0.5137, 0.3123, 0.1116], ["O", "1a", 0.5535, 0.4116, 0.7617], ["O", "1a", 0.5932, 0.2305, 0.4472], ["O", "1a", 0.6129, 0.8266, 0.9857], ["O", "1a", 0.6943, 0.8776, 0.4881], ["O", "1a", 0.7444, 0.0887, 0.935], ["O", "1a", 0.7559, 0.5526, 0.4115], ["O", "1a", 0.8243, 0.9867, 0.6143], ["O", "1a", 0.8804, 0.4901, 0.6915], ["O", "1a", 0.9142, 0.0617, 0.2588], ["O", "1a", 0.9334, 0.7391, 0.0884], ["O", "1a", 0.9881, 0.6153, 0.8235]], "relaxed_in": "r²SCAN+U (U = 2.5 eV on Fe, 1 eV on Cr and 1.4 eV on Ti)", "starting_structure": "a calculated one from the Materials Project"}, "values": {"static_permittivity": 10.2, "electronic_permittivity": 3.67, "ionic_permittivity": 6.54, "refractive_index": 1.92, "principal_refractive_indices": [1.891, 1.898, 1.961], "birefringence": 0.071, "reflectance_below_the_gap": 0.099, "electronic_polarisability_Å3_per_formula_unit": 49.4, "static_permittivity_tensor": [[10.1, -0.3, -0.3], [-0.3, 10.2, -0.1], [-0.3, -0.1, 10.3]], "electronic_permittivity_tensor": [[3.78, 0.09, 0.07], [0.09, 3.62, 0.02], [0.07, 0.02, 3.62]], "born_charges_e": [{"site": "Fe1", "mean": 2.54, "tensor": [[3.14, 0.4, 0.52], [0.51, 2.35, 0.1], [0.35, 0.35, 2.12]]}, {"site": "Fe2", "mean": 2.93, "tensor": [[3.64, 0.76, 0.38], [0.65, 2.64, 0.44], [0.41, 0.25, 2.52]]}, {"site": "Cr", "mean": 3.58, "tensor": [[3.77, 0.1, -0.08], [0.1, 3.52, 0.08], [0.2, -0.13, 3.45]]}, {"site": "Ti1", "mean": 5.43, "tensor": [[5.48, -0.11, -0.02], [0.04, 5.35, -0.26], [-0.12, 0.09, 5.47]]}, {"site": "Ti2", "mean": 3.62, "tensor": [[3.17, -0.61, -0.42], [-0.65, 3.75, -0.18], [-0.37, -0.39, 3.94]]}, {"site": "Ti3", "mean": 5.56, "tensor": [[5.64, -0.1, 0.12], [0.11, 5.45, -0.24], [-0.11, 0.16, 5.58]]}, {"site": "P1", "mean": 4.28, "tensor": [[3.51, -0.76, 1.21], [-0.32, 4.63, 0.79], [-0.34, -0.53, 4.69]]}, {"site": "P2", "mean": 3.8, "tensor": [[2.82, -0.91, -1.05], [-0.84, 3.94, -0.8], [-0.27, -0.53, 4.64]]}, {"site": "P3", "mean": 4.29, "tensor": [[4.04, 1.16, -1.19], [-0.83, 4.84, -0.39], [-0.7, 0.45, 3.99]]}, {"site": "P4", "mean": 3.79, "tensor": [[3.11, -0.71, -0.73], [-1.38, 3.86, -0.16], [-1.03, -0.24, 4.4]]}, {"site": "P5", "mean": 4.31, "tensor": [[4.89, -1.32, -1.04], [0.34, 3.45, -0.76], [0.65, -0.7, 4.6]]}, {"site": "P6", "mean": 3.82, "tensor": [[2.9, -1.29, -0.3], [-0.9, 4.38, -0.09], [-0.75, -0.68, 4.17]]}, {"site": "O1", "mean": -1.82, "tensor": [[-0.92, 1.17, 0.16], [-0.24, -3.47, -0.48], [-0.01, -0.03, -1.06]]}, {"site": "O2", "mean": -2.31, "tensor": [[-1.92, 0.49, -1.52], [-0.16, -1.92, 0.65], [-0.7, 1.21, -3.09]]}, {"site": "O3", "mean": -2.16, "tensor": [[-2.42, -0.03, 1.14], [-0.13, -1.19, -0.16], [1.08, -0.34, -2.86]]}, {"site": "O4", "mean": -1.62, "tensor": [[-1.93, 0.22, -0.25], [1.45, -1.74, 0.27], [-0.02, 0.01, -1.19]]}, {"site": "O5", "mean": -1.81, "tensor": [[-1.12, 0.04, -0.09], [0.71, -1.26, 1.35], [-1.12, 0.38, -3.07]]}, {"site": "O6", "mean": -2.05, "tensor": [[-1.64, -0.07, -0.1], [0.48, -1.79, -1.27], [0.91, -0.72, -2.71]]}, {"site": "O7", "mean": -2.3, "tensor": [[-1.9, -0.24, -0.12], [0.8, -3.75, -0.52], [0.13, -0.98, -1.25]]}, {"site": "O8", "mean": -1.63, "tensor": [[-1.22, -0.01, -0.03], [-0.55, -1.9, 0.37], [0.74, 1.15, -1.78]]}, {"site": "O9", "mean": -1.82, "tensor": [[-2.45, -0.09, 0.7], [0.63, -1.04, -0.29], [1.96, 0.06, -1.97]]}, {"site": "O10", "mean": -2.03, "tensor": [[-2.07, 0.68, -0.08], [0.73, -2.92, 0.2], [-0.44, 0.19, -1.1]]}, {"site": "O11", "mean": -1.98, "tensor": [[-1.51, -1.09, 1.21], [-0.18, -2.16, 1.45], [0.08, 0.64, -2.28]]}, {"site": "O12", "mean": -1.84, "tensor": [[-1.2, -0.45, -0.19], [-0.22, -1.83, -1.01], [-0.33, -1.02, -2.49]]}, {"site": "O13", "mean": -1.63, "tensor": [[-1.08, 0.45, 0.8], [-0.08, -1.45, -0.47], [-0.23, -0.76, -2.36]]}, {"site": "O14", "mean": -2.03, "tensor": [[-1.54, -0.4, 0.03], [-0.3, -1.73, 0.8], [-0.01, 1.0, -2.83]]}, {"site": "O15", "mean": -2.0, "tensor": [[-2.65, 1.95, -0.26], [0.37, -2.08, 0.11], [-0.64, 0.69, -1.28]]}, {"site": "O16", "mean": -2.21, "tensor": [[-3.85, -0.38, 1.36], [-0.07, -1.18, 0.09], [1.46, -0.05, -1.59]]}, {"site": "O17", "mean": -1.86, "tensor": [[-2.01, -0.88, 0.55], [-1.0, -2.18, 0.62], [0.34, 0.75, -1.4]]}, {"site": "O18", "mean": -2.14, "tensor": [[-1.96, 0.74, -0.04], [0.76, -3.24, -0.44], [0.1, -0.57, -1.21]]}, {"site": "O19", "mean": -1.99, "tensor": [[-1.89, 0.21, 0.56], [0.36, -1.57, -1.04], [0.84, -0.7, -2.51]]}, {"site": "O20", "mean": -2.19, "tensor": [[-1.99, 0.34, -1.24], [0.19, -0.98, 0.64], [-1.55, 0.44, -3.6]]}, {"site": "O21", "mean": -1.88, "tensor": [[-3.02, 0.61, -0.7], [0.59, -1.32, -0.01], [-0.61, 0.22, -1.29]]}, {"site": "O22", "mean": -2.34, "tensor": [[-3.28, 0.02, 1.74], [-0.65, -1.13, 0.21], [0.71, -0.28, -2.61]]}, {"site": "O23", "mean": -2.15, "tensor": [[-1.56, 0.22, -0.75], [0.04, -2.06, 1.11], [-0.53, 1.1, -2.83]]}, {"site": "O24", "mean": -2.15, "tensor": [[-0.98, -0.14, -0.29], [-0.39, -4.26, -0.72], [-0.06, -0.5, -1.21]]}], "infrared_active_frequencies_cm-1": [98, 103, 107, 109, 110, 127, 128, 130, 137, 140, 148, 155, 160, 167, 173, 178, 182, 187, 200, 202, 203, 219, 220, 224, 228, 238, 243, 245, 248, 250, 255, 258, 266, 267, 273, 281, 286, 288, 289, 316, 337, 343, 346, 350, 360, 361, 365, 366, 370, 376, 384, 386, 389, 432, 439, 441, 445, 447, 449, 459, 463, 466, 482, 529, 531, 535, 538, 546, 552, 555, 558, 562, 563, 569, 578, 638, 661, 665, 672, 675, 699, 937, 942, 947, 953, 958, 965, 969, 973, 997, 1000, 1018, 1022, 1025, 1029, 1040, 1057, 1065, 1100, 1106, 1118, 1141, 1142, 1172, 1223], "permittivity_that_each_adds": [0.0, 0.0, 0.02, 0.02, 0.01, 0.0, 0.01, 0.01, 0.3, 0.3, 0.02, 0.01, 0.0, 0.05, 0.01, 0.2, 0.14, 0.05, 0.01, 0.02, 0.07, 0.14, 0.35, 0.0, 0.03, 0.03, 0.05, 0.06, 0.01, 0.1, 0.0, 0.0, 0.0, 0.01, 0.02, 0.03, 0.09, 0.05, 0.03, 0.0, 0.02, 0.03, 0.13, 0.11, 0.3, 0.36, 0.21, 0.48, 0.04, 0.03, 0.47, 0.39, 0.52, 0.0, 0.0, 0.0, 0.01, 0.01, 0.0, 0.0, 0.0, 0.01, 0.0, 0.0, 0.0, 0.0, 0.0, 0.01, 0.0, 0.01, 0.01, 0.0, 0.0, 0.0, 0.0, 0.12, 0.0, 0.0, 0.0, 0.0, 0.0, 0.15, 0.1, 0.22, 0.02, 0.02, 0.02, 0.09, 0.02, 0.09, 0.01, 0.02, 0.0, 0.02, 0.01, 0.01, 0.0, 0.0, 0.04, 0.04, 0.01, 0.02, 0.02, 0.02, 0.04], "other_optical_frequencies_cm-1": [], "highest_polar_longitudinal_frequency_cm-1": 1252}, "ground_state": {"method": "r²SCAN+U", "program": "dft", "energy_above_hull_meV_per_atom": 4, "magnetic_order": "ferrimagnetic", "kind_of_order_is_decided_in_this_method": false}, "notes_on_the_results": {"notes": ["Perturbation theory here doesn't take r²SCAN with spin, so the electronic permittivity is PBEsol+U's, on the same structure. HSE06 gave no electronic permittivity. One of its runs stopped before its end. So PBEsol stood in for HSE06, with a U of 2.8 eV on Cr, 3.5 eV on Fe and 4 eV on Ti. In our tests PBEsol+U's value was 8 to 34% above HSE06's in seven magnets, and 81% in one with a narrow gap, so it doesn't compare well with another crystal's in HSE06.", "Of the 6.54 that the ions add to the mean permittivity, 0.52 comes from the vibration at 389 cm⁻¹ (kinetic energy 45% O and 45% Ti). The lowest vibration that adds 0.1 or more is at 137 cm⁻¹ (81% Fe and 13% O), and adds 0.30. The polar vibrations' mean frequency, weighted by what each adds and taken over inverse squares, is 266 cm⁻¹. That leaves out those under 137 cm⁻¹, which together add only 0.08.", "The lowest optical vibration's kinetic energy is 83% O, and the highest one's 65% O and 34% P.", "With so narrow a gap the electronic permittivity can be far off.", "A comparison in PBEsol, with a U of 2.8 eV on Cr, 3.5 eV on Fe and 4 eV on Ti, on the crystal relaxed again, gave no result. The electrons, or their response, did not reach self-consistency. That relaxation, and any run in PBEsol with phonons or Berry phases, count in this record's times, but not in its values.", "The remaining notes are on the crystal's structure and ground state.", "The crystal's structure is within 0.1 Å of space group R3.", "The crystal's relaxation began in space group R3 with 36 atoms in the primitive cell, and didn't keep that symmetry.", "The magnetic order is undecided, since the lowest states are too close to rank with confidence."]}, "run_times": {"this_property": ["r²SCAN+U finite-difference Γ-point phonons with their ground state (36 atoms, 108 k-points, spin-polarised): 8.8 h on 16 vCPUs (Intel Xeon).", "r²SCAN+U single point with Berry-phase polarisation, 217 runs (36 atoms, 5×5×5 k-mesh, spin-polarised): 1.8 to 7.5 min each on 16 vCPUs, summing to 16 h.", "HSE06 single point, unfinished (36 atoms, 3×3×3 k-mesh, spin-polarised): 5.0 h on 16 vCPUs (Intel Xeon).", "PBEsol+U single point, 3 runs (36 atoms, spin-polarised): from 59 s (3×3×3 k-mesh) to 1.7 min (108 k-points) on 16 vCPUs (Intel Xeon), summing to 3.8 min.", "PBEsol+U search for the lowest filling of the orbitals (36 atoms, 8 k-points, spin-polarised, light settings): 16 min on 4 vCPUs (Intel Xeon).", "PBEsol+U single point with band energies, 4 runs (36 atoms, 108 k-points, spin-polarised): from 1.8 min (bands at 39 k-points) to 5.5 min (bands at 119 k-points) on 16 vCPUs (Intel Xeon), summing to 17 min.", "PBEsol+U DFPT permittivity and Born charges with their ground state (36 atoms, 60 k-points, 96-point k-mesh for the field's response in a reduced basis, spin-polarised): 17 min on 32 vCPUs (Intel Xeon).", "PBEsol+U relaxation, 2 runs (36 atoms, spin-polarised): 4.5 min (3×3×3 k-mesh, 12 steps) and 5.5 min (108 k-points, 2 steps) on 16 vCPUs (Intel Xeon).", "PBEsol+U DFPT Γ-point phonons, permittivity and Born charges with their ground state, with its SCF unconverged, 2 runs (36 atoms, 60 k-points, spin-polarised): 67 min to 7.8 h each on 16 vCPUs (Intel Xeon).", "Together these used 634 vCPU-hours."]}}